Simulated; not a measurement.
{"formula": "NiIrGa", "space_group": "C2/m", "property": "magnetic moments under pressure", "method": {"name": "r²SCAN, from cells of slightly less and more volume with the shape and atoms relaxed, at 0 K", "program": "dft", "known_error": "In our tests of r²SCAN on three strongly magnetic metals, the net moment's fall with pressure was within 12% of the measured one in two of them, but three times too small in YFe₂, and in 29 crystals whose d ln m/d ln V was 1 or more, another meta-GGA found no magnetic order in half, and typically differed by a factor of two in the rest."}, "notes": ["The values leave out spin–orbit coupling.", "The remaining notes are on the crystal's structure and ground state.", "r²SCAN can give a metal moments that are too large, or that the real one lacks, and can choose the wrong order."], "structure": {"cell": {"a": 7.896, "b": 3.875, "c": 5.157, "beta": 101.46}, "sites": [["Ni", "2a", 0, 0, 0], ["Ni", "2c", 0, 0, 0.5], ["Ir", "4i", 0.3314, 0, 0.1779], ["Ga", "4i", 0.3413, 0, 0.6764]], "relaxed_in": "r²SCAN", "starting_structure": "a calculated one from the Alexandria database"}, "values": {"log_moment_slope_with_log_volume": 1.83, "hydrostatic_bulk_modulus_GPa": 227}, "ground_state": {"method": "r²SCAN", "program": "dft", "energy_above_hull_meV_per_atom": 17, "magnetic_order": "ferromagnetic"}, "notes_on_the_results": {"notes": ["With 2% less and more volume (steps of 0.02 in ln V), and the shape and atoms relaxed, in the same magnetic order, the pressure changes by +4.77 and −4.32 GPa, which is a bulk modulus of 227 GPa. Each 1% of volume changes a by 0.37%, b by 0.32% and c by 0.31%, and the angles too.", "The integral of the spin density's size, which is 0.25 μB per atom, changes by −3.64% when squeezed and by +3.69% when stretched, so d ln m/d ln V is 1.83. The net moment changes by −0.017 and +0.018 μB per formula unit."]}, "run_times": {"this_property": ["r²SCAN relaxation in a fixed cell, 9 runs (6 atoms, 1,280 k-points, spin-polarised): from 24 s (2 steps) to 37 s (4 steps) on 16 vCPUs (AMD EPYC), summing to 4.3 min."]}}